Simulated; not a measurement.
{"formula": "Ca2SiO4", "space_group": "P2_1/c", "property": "core-level binding energy in X-ray photoemission", "of": {"line": "O 1s"}, "method": {"name": "HSE06 without the valence electrons' spin–orbit coupling, with a core electron taken out of one atom in a supercell of 56 atoms, and the valence electrons relaxed (ΔSCF)", "program": "dft", "known_error": "In our tests without moments, this calculation in HSE06 missed 25 measured lines of B to Ti by 0.45 eV on average, mostly on the low side."}, "notes": ["The hole leaves the supercell charged. The DFT code adds 0.75 eV for its periodic images, with the electrons' permittivity of 3.1 that it gives in r²SCAN.", "Counted from the valence band's top, an energy tells as much of that top as of the atom's charge, and a spectrum that is counted from the Fermi level would lie higher.", "The sites of O are numbered as the structure lists them, and a value without a site is the mean over its atoms.", "The energies are the calculation's own, with no measured line to set their scale. In the supercell, the DFT code's search for a lower state of the electrons was off. Satellites, vibrations and surfaces are left out.", "The remaining notes are on the crystal's structure and ground state.", "A real form can lie above another if it is made at high pressure or temperature. DFT can also misrank two forms, as r²SCAN puts rutile above anatase, and hcp Co above bcc.", "The gap in r²SCAN is typically 20 to 30% too narrow, by our tests."], "structure": {"cell": {"a": 5.505, "b": 6.738, "c": 10.387, "beta": 117.03}, "sites": [["Ca", "4e", 0.017, 0.0023, 0.2985], ["Ca", "4e", 0.2952, 0.6562, 0.5688], ["Si", "4e", 0.3494, 0.2184, 0.5817], ["O", "4e", 0.1499, 0.1679, 0.1375], ["O", "4e", 0.2752, 0.1704, 0.9271], ["O", "4e", 0.2755, 0.5138, 0.0583], ["O", "4e", 0.3287, 0.7501, 0.3066]], "relaxed_in": "r²SCAN", "starting_structure": "a measured one from the Crystallography Open Database"}, "values": {"binding_energy_from_the_valence_band_top_eV": 527.02, "binding_energy_from_the_valence_band_top_by_site_eV": {"O1": 527.08, "O2": 527.12, "O3": 526.74, "O4": 527.13}, "counted_from": "the valence band's top"}, "ground_state": {"method": "r²SCAN", "program": "dft", "energy_above_hull_meV_per_atom": 14, "magnetic_order": "none"}, "notes_on_the_results": {"notes": ["The same calculation in plain r²SCAN gives a mean of 528.51 eV. Part of that difference is the core's own, and alike in all of the element's crystals.", "The remaining notes are on the crystal's structure and ground state.", "The crystal lies 14 meV per atom above another structure of this formula, a measured one (COD 9014595) in space group Pnma."]}, "run_times": {"this_property": ["HSE06 single point (28 atoms, 16 k-points): 15 s on 16 vCPUs (AMD EPYC).", "r²SCAN DFPT permittivity and Born charges with their ground state (28 atoms, 30 k-points, 30-point k-mesh for the density and further k-points of its own for the field's response): 10 s on 16 vCPUs (AMD EPYC).", "pydefect, image-charge correction: 2 s on 4 vCPUs (AMD EPYC).", "HSE06 ΔSCF core-level binding energy from a ground state and a spin-polarised core-hole run, 4 runs (56 atoms, 8 k-points): 15 to 19 min each on 16 vCPUs (AMD EPYC), summing to 67 min.", "r²SCAN single point (28 atoms, 16 k-points): 6 s on 4 vCPUs (Intel Xeon).", "r²SCAN ΔSCF core-level binding energy from a ground state and a spin-polarised core-hole run, 4 runs (56 atoms, 8 k-points): 26 to 66 s each on 16 vCPUs (AMD EPYC), summing to 2.5 min.", "Together these used 19 vCPU-hours."]}}